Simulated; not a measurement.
{"material": "amorphous Sc₁O₀.₉₁N₀.₃₉ on Ge", "family": "amorphous insulators on silicon, germanium and other cubic channels", "design": {"channel": "Ge", "host": "Sc", "guest": null, "share": 0.4, "nitrogen": 0.3}, "what": "band alignment of amorphous Sc₁O₀.₉₁N₀.₃₉ and Ge(001), as the mean of 9 stacks", "method": "A stack is periodic, with two abrupt interfaces on Ge(001), and has no native oxide, interlayer or hydrogen. No fixed charge is added. The insulator has just enough extra anions to take the electrons of the faces' cut bonds. The insulator was melted and quenched between the faces by the learned potential PET-MAD, with every mass set to 25 u, under restraints that keep the channel whole, its back bonds free of anions, the anions apart and the film unpolarised. Then r²SCAN relaxed it for up to about eight steps at one k-point, with the channel's inner planes held, and lined up the two sides by the potentials at their atoms. The insulator's edges are medians over 4 cells of the glass alone, which PET-MAD quenched and r²SCAN relaxed. They are from PBE0 with 1/ε∞ of exact exchange, in one snapshot of PET-MAD's zero-point and 300 K vibrations. The channel's edges are HSE06's at r²SCAN's lattice, with the valence edge raised as spin–orbit coupling raises r²SCAN's. The code is our DFT code, but for the channel's lattice and spin–orbit shift and the glass's ε∞, which are VASP's. VASP is version 6.6.1, in our patched build r9 for the channel, and our patched build r10 for the permittivity. Stacks and cells of the glass are tested by their structures, with limits of our own, and those that fail are left out of the means. A stack fails if no chain of bonds leads through its insulator, if it holds a molecule of N₂, or if it partly crystallised. A cell of the glass fails for either of the last two reasons, and also counts as partly crystallised if neighbouring cations' bond-order vectors q₆ overlap by over 0.5 on average. One with a bond between two anions is also run in r²SCAN on 2×2×2 k-points, and fails unless it has a gap of at least 0.5 eV there. Any that fail several tests are counted under only one. The method's own check against measurements was made without these tests. PET-MAD gives forces in two ways, as the gradient of its energy and by a quicker direct prediction, which needn't agree with it. The glass alone was quenched with the gradient. The stacks, and the glasses in the method's own check against measurements, were quenched with the direct forces. On average, the middles of the stacks' films are 95% as dense as the glass. In 1 of the 9 stacks that count, the film has a bond between two anions. In 7 of the 9 stacks that count, the potential bends inside the channel as if that had lost electrons to the film. The optical permittivity is from r²SCAN in VASP.", "check_against_measurements": {"summary": "This method failed its check, against internal photoemission from one group on 12 channels and photoemission from seven groups on silicon. Between channels, a change in the insulator's conduction edge over the channel's valence edge was 0.68 eV off (root mean square), where 0.5 was allowed and predicting no change gives 0.70. A change of insulator was 0.69 eV off for electrons, against 0.64, and 0.87 for holes, against 0.92. Without silica, both were about twice as far off as predicting no change. Against internal photoemission, the conduction edges of insulators other than silica lay 0.5 eV too low on silicon, on average, and 0.5 eV too high on germanium. Barriers for holes were 0.7 eV too high on average, and Al₂O₃'s and HfO₂'s on silicon 0.9 to 2.3 eV too high. Nine of the alloy channels weren't compared, SiGe among them. The channel's gap, which the barrier for electrons subtracts, is unchecked, as are the density, the permittivity and the bonds.", "properties": {}}, "caveats": ["The potential feels no long-range field, and it sets where the ions near the interface end up, and so the interface's dipole. Melting eight pairs again in r²SCAN moved their mean barriers by up to 0.7 eV, and the standard errors leave that out.", "A stack has a gap if r²SCAN gives it over 0.3 eV at its one k-point. The others are averaged in, and the mean is unsound if they are the majority.", "By our own rule, a cell is partly crystallised if its cations' strongest Bragg peak is over half a perfect crystal's. Glassy ones have 0.15 to 0.4 of it, and some lie between.", "The hybrid's gaps of these glasses can miss those of real films by about 2 eV either way. Silica's is 9.9 eV against a measured 8.9 (Afanas'ev and Stesmans, 2000)."], "percent_of_stacks_with_a_gap": 55.556, "channel_gap_ev": 0.618, "values": {"electron_barrier_ev": null, "hole_barrier_ev": null, "insulator_gap_ev": 4.048, "density_g_cm3": 3.646, "optical_permittivity": 5.119}, "standard_errors_of_sampling": {"electron_barrier_ev": null, "hole_barrier_ev": null, "insulator_gap_ev": 0.028, "density_g_cm3": 0.035, "optical_permittivity": 0.037}, "standard_deviation_between_stacks_ev": null, "with_the_glass_edges_from": {"r2scan": {"electron_barrier_ev": null, "hole_barrier_ev": null}, "hse06": {"electron_barrier_ev": null, "hole_barrier_ev": null}, "dielectric_dependent_pbe0_at_rest": {"electron_barrier_ev": null, "hole_barrier_ev": null}}, "tests_of_the_structures": {"stacks": {"calculated": 10, "passed": 9, "holding_nitrogen_gas": 1}, "cells_of_the_glass": {"calculated": 6, "passed": 4, "partly_crystallised": 2}}, "definitions": "The barrier for holes is the channel's valence edge less the insulator's, and that for electrons is the insulator's conduction edge less the channel's. By our own rule, the glass's valence edge passes over one filled level for every 20 anions, which in oxides usually puts it 0.2 to 0.7 eV under the highest, and with nitrogen can put it further. Its conduction edge passes over up to as many empty levels that are spread over fewer than ten atoms.", "notes_on_the_results": {"why_null": "Values of electron_barrier_ev, hole_barrier_ev and standard_deviation_between_stacks_ev that aren't known to be sound are left out."}, "run_times": ["r²SCAN and HSE06 on the channel's crystal in our DFT code (8 atoms): 44 s on 16 vCPUs (Intel Xeon).", "melt and quench of the insulator on the channel with PET-MAD, 10 runs (238 atoms): 615 to 1,277 s each on 16 vCPUs (AMD EPYC, Intel Xeon).", "r²SCAN relaxation of the stack in our DFT code, 10 runs (238 atoms): 431 to 887 s each on 16 vCPUs (Intel Xeon).", "melt, quench and vibrations of the glass with PET-MAD, on its energy's gradient, 6 runs (106 atoms): 2,979 to 3,150 s each on 4 vCPUs (AMD EPYC).", "r²SCAN relaxation of the glass in our DFT code, 6 runs (106 atoms): 64 to 254 s each on 16 vCPUs (AMD EPYC, Intel Xeon).", "levels of the glass in our DFT code, once with HSE06 and twice with dielectric-dependent PBE0, 6 runs (106 atoms): 307 to 524 s each on 16 vCPUs (AMD EPYC, Intel Xeon)."]}